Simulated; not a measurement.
{"conductor": "ZrSi2 (C49)", "space_group": "Cmcm (63)", "shape": "a free-standing (010) film with both faces ending in Si that, as cut, lies 2.14 Å above the next layer, of Zr", "atoms_in_the_bare_cut's_repeat": "Zr10Si22", "nominal_thickness_nm_at_r²SCAN's_lattice": 3.96, "series": ["The (010) films of ZrSi2 (C49) with both faces ending in Si that, as cut, lies 2.14 Å above the next layer, of Zr"], "about": "The ballistic conductance counts the channels that are open along the current, with the atoms at rest. It's the most that this perfect periodic structure could pass, with ideal contacts, and isn't a resistivity: a real line conducts far less once it's longer than a mean free path, and roughness can scatter its surface's states most.", "method": "Plane-wave PAW DFT in VASP, in r²SCAN, PBEsol, RPBE and PBEsol+SOC, at 450 eV, with the datasets Si and Zr_sv, about 15 Å of vacuum and no dipole correction. The structure is r²SCAN's, and in PBEsol and RPBE it's scaled evenly to that method's own bulk volume, without being relaxed again. PBEsol+SOC adds spin–orbit coupling to PBEsol's converged potential, without further self-consistency. The self-consistent run, which gives the work function, has a Gaussian smearing of 0.06 eV, and k-points that span 60 Å or more. In its fixed potential we took the bands and their slopes at 541 k-points in r²SCAN, on a mesh that is 2 times as fine near the Fermi level. Our own script then continued each level linearly across its cell of that mesh, found the chemical potential at 300 K, and averaged the number of open channels over the electrons' energies. The bulk's values are calculated likewise, along the same direction. The nominal thickness is that of a layer that holds the conductor's atoms at the bulk's mean volume for an atom. The excess energy is at 0 K, over as much of the bulk crystal as its atoms make, with the rest as diamond Si. That is a lower bound, as the conductor may form a richer compound before it can stand beside that element. 1 fΩ m² is 10⁻¹⁵ Ω m², and one quantum is 77.5 µS.", "structure_found_by": "It's a flat cut through the crystal. It keeps r²SCAN's bulk lattice along its plane, in the shortest repeat. PBEsol relaxed all its atoms, both as cut and from a shaken start with no symmetry. The shaken one ended no lower, to within 9 meV, so r²SCAN then relaxed the other. Longer repeats and other packings weren't searched, so it needn't be the lowest form, and a real film might reconstruct or break up. r²SCAN's relaxation has 0.1 eV of smearing, and k-points that span 40 Å or more. With those it also tried a start with parallel moments and one with mixed signs. No moment of 0.1 μB stayed that lowers the cell by 3 meV, so the final runs start with no spin.", "tests": "Our sums gave free electrons' exact conductance within 1% in one, two and three dimensions, but they can miscount at a node or a small gap, usually upwards, unless the mesh there is very fine. Several metals' bulk conductances are within about 1% of those that a second code, our DFT code, gave by another method, and CoSi's and CuAl2's within 3%. A finer mesh moved most tested bulks' by at most about 1%. In seven films, of Cu, Ru, Mo, NiAl, MoP, CoSi and NbAs, a cutoff of 600 eV, 5 Å more vacuum, denser k-points or a finer mesh for the bands moved r²SCAN's conductance by at most 1.1%, its excess energy by 0.4% and its work function by 0.03 eV (0.7%). ", "lab_check": "The conductance hasn't been checked against measurements. The work functions missed our check, on 24 clean faces of ten elements, in films of 1.5 nm or more, against Derry, Kern and Worth's recommended values (as arXiv:1902.07811 quotes them). On average r²SCAN's were 0.28 eV (5.9%) off, PBEsol's 0.20 eV (4.2%) and RPBE's 0.41 eV (8.7%), mostly too low, where our mark was 5%. Their changes between faces were 38 to 43% off, against a mark of 35%, though about 89% had the right sign.", "results": {"r²SCAN": {"ballistic_conductance_along": {"[001]": {"in_quanta_of_2e2_over_h_per_nm_of_width": 19.6, "per_area_of_the_cross_section_per_fOhm_m2": 0.383, "the_bulk's_per_fOhm_m2": 0.374, "over_the_bulk's": 1.02, "quanta_with_the_chemical_potential_shifted_by_eV": {"-0.2": 19.2, "-0.1": 19.3, "+0.1": 20.1, "+0.2": 20.9}, "conductivity_over_the_bulk's_if_all_states_had_one_lifetime": 0.911}, "[100]": {"in_quanta_of_2e2_over_h_per_nm_of_width": 16.6, "per_area_of_the_cross_section_per_fOhm_m2": 0.325, "the_bulk's_per_fOhm_m2": 0.332, "over_the_bulk's": 0.98, "quanta_with_the_chemical_potential_shifted_by_eV": {"-0.2": 16.9, "-0.1": 16.4, "+0.1": 18.1, "+0.2": 20.1}, "conductivity_over_the_bulk's_if_all_states_had_one_lifetime": 0.816}}, "density_of_states_at_the_chemical_potential_per_eV_and_atom_of_the_conductor": 0.291, "the_bulk's_density_of_states": 0.206, "work_function_eV": 5.36, "excess_energy_eV_per_atom": 0.111, "excess_energy_per_nominal_surface_J_m2": 2.11}, "PBEsol": {"lengths_scaled_by": 0.9918, "ballistic_conductance_along": {"[001]": {"in_quanta_of_2e2_over_h_per_nm_of_width": 19.8, "per_area_of_the_cross_section_per_fOhm_m2": 0.389, "the_bulk's_per_fOhm_m2": 0.377, "over_the_bulk's": 1.03, "quanta_with_the_chemical_potential_shifted_by_eV": {"-0.2": 19.4, "-0.1": 20.0, "+0.1": 19.7, "+0.2": 19.5}, "conductivity_over_the_bulk's_if_all_states_had_one_lifetime": 0.902}, "[100]": {"in_quanta_of_2e2_over_h_per_nm_of_width": 16.9, "per_area_of_the_cross_section_per_fOhm_m2": 0.333, "the_bulk's_per_fOhm_m2": 0.34, "over_the_bulk's": 0.979, "quanta_with_the_chemical_potential_shifted_by_eV": {"-0.2": 17.2, "-0.1": 16.9, "+0.1": 18.0, "+0.2": 19.7}, "conductivity_over_the_bulk's_if_all_states_had_one_lifetime": 0.799}}, "density_of_states_at_the_chemical_potential_per_eV_and_atom_of_the_conductor": 0.323, "the_bulk's_density_of_states": 0.217, "work_function_eV": 5.3, "excess_energy_eV_per_atom": 0.098, "excess_energy_per_nominal_surface_J_m2": 1.89}, "RPBE": {"lengths_scaled_by": 1.0066, "ballistic_conductance_along": {"[001]": {"in_quanta_of_2e2_over_h_per_nm_of_width": 20.2, "per_area_of_the_cross_section_per_fOhm_m2": 0.392, "the_bulk's_per_fOhm_m2": 0.381, "over_the_bulk's": 1.03, "quanta_with_the_chemical_potential_shifted_by_eV": {"-0.2": 19.2, "-0.1": 19.5, "+0.1": 20.7, "+0.2": 21.0}, "conductivity_over_the_bulk's_if_all_states_had_one_lifetime": 0.922}, "[100]": {"in_quanta_of_2e2_over_h_per_nm_of_width": 17.4, "per_area_of_the_cross_section_per_fOhm_m2": 0.338, "the_bulk's_per_fOhm_m2": 0.341, "over_the_bulk's": 0.992, "quanta_with_the_chemical_potential_shifted_by_eV": {"-0.2": 17.2, "-0.1": 16.9, "+0.1": 18.9, "+0.2": 20.8}, "conductivity_over_the_bulk's_if_all_states_had_one_lifetime": 0.835}}, "density_of_states_at_the_chemical_potential_per_eV_and_atom_of_the_conductor": 0.33, "the_bulk's_density_of_states": 0.232, "work_function_eV": 5.17, "excess_energy_eV_per_atom": 0.093, "excess_energy_per_nominal_surface_J_m2": 1.74}, "PBEsol+SOC": {"lengths_scaled_by": 0.9918, "ballistic_conductance_along": {"[001]": {"in_quanta_of_2e2_over_h_per_nm_of_width": 19.3, "per_area_of_the_cross_section_per_fOhm_m2": 0.38, "the_bulk's_per_fOhm_m2": 0.377, "over_the_bulk's": 1.01, "quanta_with_the_chemical_potential_shifted_by_eV": {"-0.2": 19.3, "-0.1": 19.7, "+0.1": 19.3, "+0.2": 19.2}, "conductivity_over_the_bulk's_if_all_states_had_one_lifetime": 0.89}, "[100]": {"in_quanta_of_2e2_over_h_per_nm_of_width": 16.5, "per_area_of_the_cross_section_per_fOhm_m2": 0.325, "the_bulk's_per_fOhm_m2": 0.34, "over_the_bulk's": 0.957, "quanta_with_the_chemical_potential_shifted_by_eV": {"-0.2": 17.1, "-0.1": 16.6, "+0.1": 17.8, "+0.2": 19.4}, "conductivity_over_the_bulk's_if_all_states_had_one_lifetime": 0.776}}, "density_of_states_at_the_chemical_potential_per_eV_and_atom_of_the_conductor": 0.323, "the_bulk's_density_of_states": 0.218}}, "agreement_on_the_conductance_per_area": {"[001]": {"range_across_methods_as_percent_of_their_mean": 3, "it_is": "within 3% of the bulk's in at least one method"}, "[100]": {"range_across_methods_as_percent_of_their_mean": 4, "it_is": "within 3% of the bulk's in at least one method"}}, "inside_the_film": {"about": "In r²SCAN. The shares of the conductance along [001] weigh each state by its projections on the atoms' spheres, which favour d orbitals.", "layers": 26, "spacings_of_the_top_layers_in_the_bulk_and_here_A": [[2.141, 2.236], [0.807, 0.66], [1.535, 1.586]], "percent_of_the_conductance_by_layer_from_the_top": [["Si2", 10.0], ["Zr", 8.9], ["Si", 1.4], ["Si", 1.1], ["Zr", 4.9], ["Si2", 1.8], ["Zr", 5.0], ["Si", 1.0], ["Si", 0.9], ["Zr", 5.7], ["Si2", 2.3], ["Zr", 6.0], ["Si", 1.0], ["Si", 1.0], ["Zr", 6.0], ["Si2", 2.3], ["Zr", 5.7], ["Si", 0.9], ["Si", 1.0], ["Zr", 5.0], ["Si2", 1.8], ["Zr", 4.9], ["Si", 1.1], ["Si", 1.4], ["Zr", 8.9], ["Si2", 10.0]], "surface_states": {"about": "States with over three quarters of their weight within 5 Å of the outermost atoms. We haven't tested which of them are topological.", "percent_of_the_conductance": 32, "percent_of_the_atoms_that_lie_there": 31}}, "structure_in_r²SCAN": {"repeat_A": [[3.664, 0.0, 0.0], [0.0, 3.689, 0.0]], "currents'_directions": {"[001]": [1.0, 0.0, 0.0], "[100]": [0.0, 1.0, 0.0]}, "atoms_A": [["Si", 0.916, 3.689, 7.477], ["Si", 2.748, 1.844, 7.475], ["Zr", 2.748, 3.689, 9.712], ["Si", 0.916, 1.844, 10.372], ["Si", 2.748, 1.844, 11.958], ["Zr", 0.916, 3.689, 12.795], ["Si", 0.916, 1.844, 14.932], ["Si", 2.748, 3.689, 14.938], ["Zr", 2.748, 1.844, 17.083], ["Si", 0.916, 3.689, 17.884], ["Si", 2.748, 3.689, 19.421], ["Zr", 0.916, 1.844, 20.234], ["Si", 0.916, 3.689, 22.373], ["Si", 2.748, 1.844, 22.383], ["Zr", 2.748, 3.689, 24.521], ["Si", 0.916, 1.844, 25.333], ["Si", 2.748, 1.844, 26.867], ["Zr", 0.916, 3.689, 27.679], ["Si", 0.916, 1.844, 29.817], ["Si", 2.748, 3.689, 29.827], ["Zr", 2.748, 1.844, 31.966], ["Si", 0.916, 3.689, 32.779], ["Si", 2.748, 3.689, 34.316], ["Zr", 0.916, 1.844, 35.117], ["Si", 0.916, 3.689, 37.262], ["Si", 2.748, 1.844, 37.268], ["Zr", 2.748, 3.689, 39.405], ["Si", 0.916, 1.844, 40.242], ["Si", 2.748, 1.844, 41.828], ["Zr", 0.916, 3.689, 42.488], ["Si", 0.916, 1.844, 44.725], ["Si", 2.748, 3.689, 44.723]]}, "run_times": ["r²SCAN relaxation of a bulk crystal, in VASP, 4 runs (2 to 6 atoms): 14 to 250 s each on 16 vCPUs (AMD EPYC, Intel Xeon).", "r²SCAN bands of a bulk crystal, in VASP (6 atoms): 4,991 s on 32 vCPUs (AMD EPYC).", "PBEsol relaxation of a bulk crystal, in VASP, 4 runs (2 to 6 atoms): 5 to 274 s each on 16 vCPUs (AMD EPYC, Intel Xeon).", "PBEsol bands of a bulk crystal, in VASP (6 atoms): 1,603 s on 32 vCPUs (Intel Xeon).", "RPBE relaxation of a bulk crystal, in VASP, 4 runs (2 to 6 atoms): 10 to 218 s each on 16 vCPUs (AMD EPYC, Intel Xeon).", "RPBE bands of a bulk crystal, in VASP (6 atoms): 1,637 s on 32 vCPUs (AMD EPYC).", "PBEsol bands with spin–orbit coupling of a bulk crystal, in VASP (6 atoms): 8,973 s on 32 vCPUs (Intel Xeon).", "PBEsol relaxation of a film, in VASP, which ended unfinished (32 atoms): 5,911 s on 32 vCPUs (AMD EPYC).", "PBEsol relaxation of a film, in VASP, 2 runs (32 atoms): 1,171 to 3,075 s each on 32 vCPUs (AMD EPYC).", "r²SCAN relaxation of a film, in VASP (32 atoms): 9,645 s on 32 vCPUs (AMD EPYC).", "r²SCAN single point of a film, in VASP, 2 runs (32 atoms): 3,083 to 6,420 s each on 32 vCPUs (AMD EPYC, Intel Xeon).", "r²SCAN bands of a film, in VASP (32 atoms): 16,140 s on 32 vCPUs (Intel Xeon).", "r²SCAN single point of a bulk crystal, in VASP, 2 runs (2 to 6 atoms): 27 to 560 s each on 16 vCPUs (AMD EPYC).", "PBEsol bands of a film, in VASP (32 atoms): 8,763 s on 32 vCPUs (AMD EPYC).", "PBEsol single point of a bulk crystal, in VASP, 2 runs (2 to 6 atoms): 9 to 187 s each on 16 vCPUs (AMD EPYC, Intel Xeon).", "RPBE bands of a film, in VASP (32 atoms): 7,702 s on 32 vCPUs (AMD EPYC).", "RPBE single point of a bulk crystal, in VASP, 2 runs (2 to 6 atoms): 9 to 213 s each on 16 vCPUs (AMD EPYC).", "PBEsol bands with spin–orbit coupling of a film, in VASP (32 atoms): 36,042 s on 32 vCPUs (AMD EPYC)."]}